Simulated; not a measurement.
{"formula": "Mo2S3", "space_group": "P2_1/m", "property": "phonon-limited electrical resistivity", "method": {"name": "An attempt at harmonic phonons and their coupling to each spin's electrons by linear response in PBEsol, without spin–orbit coupling", "program": "dft", "known_error": "It leaves out magnons and disorder of the spins, and in our tests it gave 0.24 to 0.79 times the measured resistivities of seven magnets that are ordered at 300 K, and Fe's current a polarisation of 21%, against 77% measured in a film (arXiv:2412.20531)."}, "notes": ["It's in PBEsol since the DFT code's linear response in r²SCAN doesn't take magnets."], "caution": "The crystal's structure or ground state is in some doubt; see the notes after the results.", "structure": {"cell": {"a": 6.138, "b": 3.208, "c": 8.693, "beta": 102.66}, "sites": [["Mo", "2e", 0.1072, 0.25, 0.1233], ["Mo", "2e", 0.3147, 0.25, 0.511], ["S", "2e", 0.5043, 0.25, 0.3043], ["S", "2e", 0.7266, 0.25, 0.0142], ["S", "2e", 0.9706, 0.25, 0.6578]], "relaxed_in": "r²SCAN", "starting_structure": "a measured one from the Crystallography Open Database"}, "values": {"resistivity_300K_microohm_cm": null}, "ground_state": {"method": "r²SCAN", "program": "dft", "energy_above_hull_meV_per_atom": 63, "magnetic_order": "ferromagnetic", "kind_of_order_is_decided_in_this_method": false}, "notes_on_the_results": {"notes": ["No value is given. PBEsol loses its moments, so the response would be of another state than the ground state's. Either state may be the real one.", "The remaining notes are on the crystal's structure and ground state.", "The magnetic order is undecided, since the lowest states are too close to rank with confidence. DFT often gives a metal weak moments that the real one lacks, so this one's may not be real."]}, "run_times": {"this_property": ["PBEsol single point, 2 runs (10 atoms): 13 s (60 k-points, spin-polarised) and 18 s (528 k-points) on 4 vCPUs (AMD EPYC).", "PBEsol single point (10 atoms, 528 k-points, spin-polarised): 18 s on 16 vCPUs (AMD EPYC).", "PBEsol relaxation (10 atoms, 240 k-points, 8 steps): 10 s on 16 vCPUs (AMD EPYC).", "Together these used 9.5 vCPU-minutes."]}}